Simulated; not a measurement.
{"formula": "La2Zn7Sn", "space_group": "P-4m2", "property": "orbital make-up of the electronic states", "method": {"name": "r²SCAN, with Löwdin's projections of the states", "program": "our DFT code", "known_error": "In our tests on 61 crystals, our DFT code and VASP agreed within 0.05 eV on a centre and 1 point on a share nine times in ten, but another choice of orbitals often changes a share by 10 to 60% of itself, and typically moves a centre by 0.1 eV, or by 0.3 for an early metal's d and 0.7 for a metal's p."}, "notes": ["Our DFT code projects the states on free atoms' orbitals, made orthogonal by Löwdin's method, and our own script averages over energy, so counts and shares are approximate.", "A shell's centre is the mean energy of the middle 80% of its filled states, over all its element's atoms, and its marks are the means around their 10% and 90% points. Its count includes its share of the bonds, so a formally empty shell has one too.", "In our tests against measurement (in arXiv:1505.05245 and arXiv:2007.11150), r²SCAN put the d states of Zn and Cd 1.6 to 3.2 eV too high.", "Energies are from the Fermi level, and states are counted down to −12 eV, or −17 for La 5d, Zn 3d, Sn 5s and Sn 5p. A shell may have gaps between its marks, so its centre is a mean and needn't be a level. Weight in a distant band can pull a mark far out, and the centre too.", "Densities of states are of both spins, and are converged to about 5%, except beside narrow peaks and in dips. Those at the Fermi level are averaged over about 0.1 eV, so beside a steep edge they take in its tail.", "The rest of the states lies in shells that aren't named, such as most elements' outer s, or in no orbital, as between the atoms. Most metals' empty p shells aren't projected on, so their neighbours' counts and shares take in part of that weight.", "The d shell of La is wide enough to take in part of the neighbours' states, so its weight in the filled states and at the Fermi level can be too high.", "The f shell of La is empty in the free atom, so its count is mixed in from other states, and its weight in the filled states and at the Fermi level depends much on the projection.", "These states are calculated without spin–orbit coupling, which would split Sn 5p."], "structure": {"cell": {"a": 4.354, "c": 10.629}, "sites": [["La", "2g", 0, 0.5, 0.2388], ["Zn", "1a", 0, 0, 0], ["Zn", "1b", 0.5, 0.5, 0], ["Zn", "1c", 0.5, 0.5, 0.5], ["Zn", "2g", 0, 0.5, 0.6477], ["Zn", "2g", 0, 0.5, 0.878], ["Sn", "1d", 0, 0, 0.5]], "relaxed_in": "r²SCAN", "starting_structure": "a calculated one from the Alexandria database"}, "values": {"filled_shells": {"La 5d": {"electrons_per_atom": 2.8, "centre_eV": -1.86, "lower_mark_eV": -6.1, "upper_mark_eV": -0.2}, "La 4f": {"electrons_per_atom": 0.2, "centre_eV": -1.42, "lower_mark_eV": -5.1, "upper_mark_eV": -0.2}, "Zn 3d": {"electrons_per_atom": 10.0, "centre_eV": -7.34, "lower_mark_eV": -7.8, "upper_mark_eV": -6.8}, "Sn 5s": {"electrons_per_atom": 1.6, "centre_eV": -7.74, "lower_mark_eV": -9.7, "upper_mark_eV": -3.3}, "Sn 5p": {"electrons_per_atom": 3.6, "centre_eV": -2.99, "lower_mark_eV": -6.7, "upper_mark_eV": -0.8}}, "states_at_the_fermi_level_per_eV_per_atom": 0.41, "mean_states_per_eV_per_atom_in_ranges_from_the_fermi_level": {"−1.5 to 0 eV": 0.51, "−0.3 to 0 eV": 0.53, "0 to 0.3 eV": 0.38, "0 to 1.5 eV": 0.32}, "shares_at_the_fermi_level_percent": {"La 5d": 51, "Sn 5p": 6, "La 4f": 4, "Zn 3d": 2, "Sn 5s": 1, "the rest": 37}, "states_at_the_fermi_level_per_eV_per_atom_of_its_element": {"La 5d": 1.05, "La 4f": 0.09, "Zn 3d": 0.009, "Sn 5s": 0.021, "Sn 5p": 0.26}}, "ground_state": {"method": "r²SCAN", "program": "our DFT code", "energy_above_hull_meV_per_atom": 40, "magnetic_order": "none"}, "notes_on_the_results": {"notes": ["Within 1.5 eV of the Fermi level the density of states, per eV and atom and averaged over about 0.1 eV, is highest (0.73) at −0.45 eV. It stays above half of that from −1.13 to +0.42 eV. Within 1.5 eV of the Fermi level it is lowest (0.20) at +1.25 eV."]}, "run_times": {"this_property": ["Our DFT code, r²SCAN single point with density of states (10 atoms, 256 k-points, 1,575-point k-mesh for the density of states): 30 s on 16 vCPUs (AMD EPYC)."]}}